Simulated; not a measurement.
{"formula": "In2SnMoO8", "space_group": "Cmmm", "property": "refractive index and optical absorption", "method": {"name": "r²SCAN by independent particles, moved to HSE06's gap, without excitons, local fields, phonons or spin–orbit coupling", "program": "dft", "known_error": "In our tests on 54 crystals with direct gaps over 1.2 eV, it missed the refractive index measured below the gap by 3% on average, while Abbe numbers were about a quarter too high, and absorption near the edge was often only half the measured."}, "notes": ["The onsets share the error of HSE06's gap. In our tests on 25 oxides of early transition metals to which it gave 2 to 4 eV, HSE06 missed the measured gap, mostly an edge of absorption, by 0.4 eV on average, and was usually too wide.", "The remaining notes are on the crystal's structure and ground state.", "The gap in r²SCAN is typically 20 to 30% too narrow, by our tests."], "structure": {"cell": {"a": 6.675, "b": 6.934, "c": 6.384}, "sites": [["In", "4k", 0, 0, 0.2518], ["Sn", "2b", 0.5, 0, 0], ["Mo", "2c", 0.5, 0, 0.5], ["O", "4g", 0.2047, 0, 0], ["O", "4h", 0.2141, 0, 0.5], ["O", "8n", 0, 0.317, 0.2717]], "relaxed_in": "r²SCAN", "starting_structure": "a calculated one from the Alexandria database"}, "values": {"refractive_index_at_long_wavelengths": 2.26, "electronic_permittivity": 5.11, "refractive_index_at_589_nm": 2.39, "refractive_index_at_589_nm_by_polarisation": {"along a": 2.41, "along b": 2.23, "along c": 2.52}, "birefringence_at_long_wavelengths": 0.252, "birefringence_at_589_nm": 0.291, "abbe_number": null, "onset_of_direct_absorption_at_1_per_μm_eV": 3.07, "onset_above_band_gap_eV": 0.81, "onset_of_direct_absorption_at_10_per_μm_eV": 3.64, "direct_absorption_at_589_nm_per_μm": 0, "efficiency_of_an_ideal_solar_cell_0.5_μm_thick_by_direct_absorption_percent": 3.1}, "ground_state": {"method": "r²SCAN", "program": "dft", "energy_above_hull_meV_per_atom": 84, "magnetic_order": "none"}, "notes_on_the_results": {"notes": ["Every transition is moved up by 1.01 eV, which makes the least direct gap 2.64 eV, as in HSE06. The band gap in HSE06 is 2.26 eV, and without phonons nothing is absorbed between the two.", "The transition across r²SCAN's least direct gap, at Γ, is forbidden or nearly so: its Kane energy 2|p|²/m is under 0.01 eV. The first transition at that point whose mean Kane energy is 1 eV or more lies 1.55 eV higher.", "Direct absorption that is under 1 per μm, but can still matter in a thick piece, begins at the least direct gap of 2.64 eV.", "The polarisations' onsets lie close together: their spread, from where one reaches 1 per μm to where all do, is 0.01 eV.", "Up to 10 eV, the mean ε₂, smoothed by 0.1 eV, has peaks of 9.6 at 4.8 eV and 3.8 at 9.5 eV.", "The mean index rises by 0.1170 from 656 to 486 nm, for an Abbe number of 11.9, which doesn't count, since the crystal absorbs at or near those wavelengths.", "Sunlight (AM1.5G) offers 9.6 mA/cm² above the band gap of 2.26 eV, of which a film 500 nm thick on a mirror, with no reflection at its front, absorbs 1.8 by direct transitions. With only the radiative loss of a perfect absorber with that gap, a film's efficiency would be 3.1%. With so indirect a gap a real film also absorbs with a phonon's help, as silicon does, and could be far more efficient."]}, "run_times": {"this_property": ["HSE06 single point with band energies (12 atoms, 108 k-points, bands at 3 k-points): 23 s on 16 vCPUs (AMD EPYC).", "r²SCAN single point with independent-particle optics (12 atoms, 108 k-points, 90 bands, k·p interpolation between the k-points): 45 s on 4 vCPUs (AMD EPYC).", "r²SCAN single point with independent-particle optics (12 atoms, 108 k-points, 1 k-point for the optics, 23 empty bands): 12 s on 4 vCPUs (AMD EPYC).", "Together these used 9.9 vCPU-minutes."]}}